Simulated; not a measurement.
{"formula": "Ba2Pd2Bi3", "space_group": "Cmcm", "property": "relaxed structure and formation energy", "method": {"name": "r²SCAN+rVV10", "program": "our DFT code"}, "notes": ["A learned potential took the relaxation's first steps, and DFT finished it. No distortion of lower symmetry was looked for, except any that an order of spins or orbitals brings, so the crystal may be unstable against one.", "The values with spin–orbit coupling rest on a further run, with no atom moved. All the others leave it out. In our tests on six compounds, our DFT code and VASP differed by 0.01 eV per atom on average in the coupling's effect on the formation energy.", "The hull is built from a list of measured and predicted phases of these elements, in the same method. Most of those were relaxed by a learned potential and then loosely by DFT, which in a few left the potential's cell as it was.", "In our tests the cohesive energies of 22 transition metals missed by 0.4 eV per atom on average, and a compound carries its elements' errors in proportion.", "Without spin–orbit coupling, which lowers free atoms of Tl, Pb, Bi and Po, the cohesive energy is too high.", "The states at the Fermi level are averaged over about 0.1 eV.", "A label such as Ba1 counts that element's sites, in the structure's order.", "The formation energy is relative to bcc Ba, fcc Pd (ferromagnetic in r²SCAN+rVV10, unlike the real metal; the moments lower that metal by about 10 meV per Pd atom) and rhombohedral Bi.", "Our list of phases has no other structure of this formula, so none was compared."], "structure": {"cell": {"a": 5.114, "b": 21.404, "c": 7.532}, "sites": [["Ba", "4c", 0, 0.0404, 0.25], ["Ba", "4c", 0, 0.8364, 0.25], ["Pd", "8f", 0, 0.2944, 0.5544], ["Bi", "4c", 0, 0.2168, 0.25], ["Bi", "8f", 0, 0.4241, 0.0444]], "relaxed_in": "r²SCAN+rVV10", "before_relaxation": {"source": "a calculated one from the Alexandria database", "space_group": "Cmcm", "cell": {"a": 5.18, "b": 21.788, "c": 7.637}, "sites": [["Ba", "4c", 0, 0.0396, 0.25], ["Ba", "4c", 0, 0.8367, 0.25], ["Pd", "8f", 0, 0.295, 0.5529], ["Bi", "4c", 0, 0.2173, 0.25], ["Bi", "8f", 0, 0.4239, 0.0433]]}}, "values": {"formation_energy_eV_per_atom": -0.722, "energy_above_hull_meV_per_atom": 98, "cohesive_energy_eV_per_atom": 3.72, "band_gap_eV": 0.0, "states_at_fermi_level_per_eV_per_atom": 0.37, "unenhanced_sommerfeld_coefficient_mJ_per_K2_per_mol_of_atoms": 0.87, "density_g_per_cm3": 8.98, "volume_Å3_per_atom": 29.44, "magnetic_order": "none", "formation_energy_with_spin_orbit_eV_per_atom": -0.703, "band_gap_with_spin_orbit_eV": 0.0, "states_at_fermi_level_with_spin_orbit_per_eV_per_atom": 0.42, "dimensions_of_bonding": 3, "is_polar": false, "nearest_neighbours_Å": {"Pd–Bi": 2.83, "Ba–Pd": 3.16, "Ba–Bi": 3.47}, "neighbours": {"Ba1": "9 Bi (4 at 3.47, 1 at 3.77 and 4 at 3.89 Å) and 2 Ba at 4.14 Å", "Ba2": "6 Pd (2 at 3.16 and 4 at 3.55 Å) and 8 Bi (4 at 3.53, 2 at 3.62 and 2 at 3.93 Å)", "Pd": "4 Bi (1 at 2.83, 1 at 2.87 and 2 at 2.96 Å), 3 Pd (1 at 2.95 and 2 at 3.29 Å) and 3 Ba (1 at 3.16 and 2 at 3.55 Å)", "Bi1": "6 Pd (2 at 2.83 and 4 at 2.96 Å) and 5 Ba (2 at 3.62, 1 at 3.77 and 2 at 3.93 Å)", "Bi2": "1 Pd at 2.87 Å, 2 Bi at 3.10 and 3.32 Å and 6 Ba (2 at 3.47, 2 at 3.53 and 2 at 3.89 Å)"}, "lowest_mixture_of_other_formulas": [{"formula": "BaPd2Bi2", "space_group": "P2_1/m", "share_of_atoms": 0.655, "formation_energy_eV_per_atom": -0.706, "structure_is_from": "the Materials Project"}, {"formula": "Ba11Bi10", "space_group": "Immm", "share_of_atoms": 0.25, "formation_energy_eV_per_atom": -1.142, "structure_is_by_analogy": true}, {"formula": "BaPdBi2", "space_group": "Cmcm", "share_of_atoms": 0.095, "formation_energy_eV_per_atom": -0.762, "structure_is_by_analogy": true}], "energy_above_that_mixture_meV_per_atom": 98}, "notes_on_the_results": {"notes": ["No lower state came from starting with parallel or opposed spins."], "on_the_method": {"known_error": "On compounds with a large volume per atom in our tests, it missed measured formation enthalpies by 0.06 eV per atom and volumes by 1.7% on average. Its competing phases and elements may have used any of our builds. Put on one zero, their energies agreed within 0.13 meV per atom in nine of ten, but about one magnetic run in fifty ended in another state."}}, "run_times": {"relaxation_and_ground_state": ["The learned potential PET-MAD, first guess at the structure, which DFT may not use (14 atoms): 12 s on 4 vCPUs (Intel Xeon).", "Our DFT code, r²SCAN+rVV10 single point (14 atoms, 36 k-points, spin-polarised): 87 s on 4 vCPUs (Intel Xeon).", "Our DFT code, r²SCAN+rVV10 single point, 10 runs: from 6 s (14 atoms, 144 k-points, light settings) to 51 s (14 atoms, 120 k-points, spin-polarised, light settings) on 16 vCPUs, summing to 4.1 min.", "Our DFT code, r²SCAN+rVV10 relaxation (14 atoms, 135 k-points, 5 steps): 24 s on 16 vCPUs (Intel Xeon).", "Our DFT code, r²SCAN+rVV10 single point with band energies (14 atoms, 144 k-points, bands at 123 k-points): 35 s on 16 vCPUs (Intel Xeon).", "Our DFT code, r²SCAN+rVV10 single point with density of states (14 atoms, 48 k-points, 384-point k-mesh for the density of states): 14 s on 16 vCPUs (Intel Xeon).", "Our DFT code, r²SCAN+rVV10+SOC single point with density of states (14 atoms, 48 k-points, 384-point k-mesh for the density of states): 1.7 min on 16 vCPUs (Intel Xeon).", "Together these used 2.0 vCPU-hours."]}}